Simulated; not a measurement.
{"formula": "C10H17N3O4", "space_group": "P2_1", "property": "electric field gradients and quadrupole couplings", "method": {"name": "r²SCAN+rVV10", "program": "dft", "known_error": "In our tests on 74 crystals, 83 quadrupole couplings of various elements lay typically 10% from the measured ones, and within 25% four times in five, though small ones can be far off."}, "notes": ["The gradients are for atoms at rest. Vzz is the tensor's principal value of largest size. A coupling is the size of eQVzz/h, for the isotope's tabulated quadrupole moment Q (Stone, IAEA, INDC(NDS)-0833, 2021). A site's number counts its element's sites in the structure's order.", "Our tests had no ²H, and no ¹⁴N in a molecule. Where water or a CH₃, NH₃ or NH₄ group turns, a measured coupling is an average, and can be far smaller.", "The remaining notes are on the crystal's structure and ground state.", "In a crystal of molecules, the gap in r²SCAN+rVV10 was typically 35 to 45% narrower than by G₀W₀ in our tests."], "caution": "Some of these results are doubtful; see the notes after them.", "values": {"sites": {"C1": {"Vzz_1e21_V_per_m2": 2.74, "asymmetry": 0.35}, "C2": {"Vzz_1e21_V_per_m2": 1.53, "asymmetry": 0.69}, "C3": {"Vzz_1e21_V_per_m2": 2.56, "asymmetry": 0.28}, "C4": {"Vzz_1e21_V_per_m2": 1.28, "asymmetry": 0.57}, "C5": {"Vzz_1e21_V_per_m2": 3.27, "asymmetry": 0.44}, "C6": {"Vzz_1e21_V_per_m2": 3.52, "asymmetry": 0.13}, "C7": {"Vzz_1e21_V_per_m2": 3.92, "asymmetry": 0.35}, "C8": {"Vzz_1e21_V_per_m2": 0.84, "asymmetry": 0.99}, "C9": {"Vzz_1e21_V_per_m2": 1.12, "asymmetry": 0.82}, "C10": {"Vzz_1e21_V_per_m2": 3.78, "asymmetry": 0.49}, "H1": {"Vzz_1e21_V_per_m2": 2.58, "asymmetry": 0.06, "isotope": "2H", "quadrupole_coupling_size_MHz": 0.179, "highest_NQR_line_MHz": 0.136}, "H2": {"Vzz_1e21_V_per_m2": 2.8, "asymmetry": 0.03, "isotope": "2H", "quadrupole_coupling_size_MHz": 0.194, "highest_NQR_line_MHz": 0.147}, "H3": {"Vzz_1e21_V_per_m2": 2.68, "asymmetry": 0.04, "isotope": "2H", "quadrupole_coupling_size_MHz": 0.185, "highest_NQR_line_MHz": 0.141}, "H4": {"Vzz_1e21_V_per_m2": 2.67, "asymmetry": 0.07, "isotope": "2H", "quadrupole_coupling_size_MHz": 0.184, "highest_NQR_line_MHz": 0.142}, "H5": {"Vzz_1e21_V_per_m2": 2.81, "asymmetry": 0.01, "isotope": "2H", "quadrupole_coupling_size_MHz": 0.194, "highest_NQR_line_MHz": 0.146}, "H6": {"Vzz_1e21_V_per_m2": 2.65, "asymmetry": 0.02, "isotope": "2H", "quadrupole_coupling_size_MHz": 0.183, "highest_NQR_line_MHz": 0.139}, "H7": {"Vzz_1e21_V_per_m2": 2.74, "asymmetry": 0.01, "isotope": "2H", "quadrupole_coupling_size_MHz": 0.189, "highest_NQR_line_MHz": 0.142}, "H8": {"Vzz_1e21_V_per_m2": 2.79, "asymmetry": 0.06, "isotope": "2H", "quadrupole_coupling_size_MHz": 0.193, "highest_NQR_line_MHz": 0.148}, "H9": {"Vzz_1e21_V_per_m2": 2.81, "asymmetry": 0.04, "isotope": "2H", "quadrupole_coupling_size_MHz": 0.194, "highest_NQR_line_MHz": 0.148}, "H10": {"Vzz_1e21_V_per_m2": 2.68, "asymmetry": 0.05, "isotope": "2H", "quadrupole_coupling_size_MHz": 0.185, "highest_NQR_line_MHz": 0.141}, "H11": {"Vzz_1e21_V_per_m2": 3.12, "asymmetry": 0.17, "isotope": "2H", "quadrupole_coupling_size_MHz": 0.215, "highest_NQR_line_MHz": 0.171}, "H12": {"Vzz_1e21_V_per_m2": 2.73, "asymmetry": 0.04, "isotope": "2H", "quadrupole_coupling_size_MHz": 0.189, "highest_NQR_line_MHz": 0.143}, "H13": {"Vzz_1e21_V_per_m2": 3.55, "asymmetry": 0.12, "isotope": "2H", "quadrupole_coupling_size_MHz": 0.245, "highest_NQR_line_MHz": 0.192}, "H14": {"Vzz_1e21_V_per_m2": 3.29, "asymmetry": 0.17, "isotope": "2H", "quadrupole_coupling_size_MHz": 0.228, "highest_NQR_line_MHz": 0.18}, "H15": {"Vzz_1e21_V_per_m2": 2.8, "asymmetry": 0.02, "isotope": "2H", "quadrupole_coupling_size_MHz": 0.194, "highest_NQR_line_MHz": 0.146}, "H16": {"Vzz_1e21_V_per_m2": 3.26, "asymmetry": 0.14, "isotope": "2H", "quadrupole_coupling_size_MHz": 0.225, "highest_NQR_line_MHz": 0.177}, "H17": {"Vzz_1e21_V_per_m2": 3.16, "asymmetry": 0.15, "isotope": "2H", "quadrupole_coupling_size_MHz": 0.218, "highest_NQR_line_MHz": 0.172}, "O1": {"Vzz_1e21_V_per_m2": -13.9, "asymmetry": 0.45, "isotope": "17O", "quadrupole_coupling_size_MHz": 8.61, "highest_NQR_line_MHz": 2.49}, "O2": {"Vzz_1e21_V_per_m2": -14.5, "asymmetry": 0.38, "isotope": "17O", "quadrupole_coupling_size_MHz": 8.99, "highest_NQR_line_MHz": 2.62}, "O3": {"Vzz_1e21_V_per_m2": -13.2, "asymmetry": 0.8, "isotope": "17O", "quadrupole_coupling_size_MHz": 8.17, "highest_NQR_line_MHz": 2.23}, "O4": {"Vzz_1e21_V_per_m2": -12.9, "asymmetry": 0.51, "isotope": "17O", "quadrupole_coupling_size_MHz": 8.0, "highest_NQR_line_MHz": 2.29}, "N1": {"Vzz_1e21_V_per_m2": -8.42, "asymmetry": 0.13, "Vzz_axis": "at 86° to its shortest bond (to C)", "isotope": "14N", "quadrupole_coupling_size_MHz": 4.16, "highest_NQR_line_MHz": 3.26}, "N2": {"Vzz_1e21_V_per_m2": -7.57, "asymmetry": 0.26, "Vzz_axis": "at 89° to the line to its nearest atom, an H", "isotope": "14N", "quadrupole_coupling_size_MHz": 3.74, "highest_NQR_line_MHz": 3.05}, "N3": {"Vzz_1e21_V_per_m2": -6.02, "asymmetry": 0.3, "Vzz_axis": "at 85° to the line to its nearest atom, an H", "isotope": "14N", "quadrupole_coupling_size_MHz": 2.98, "highest_NQR_line_MHz": 2.46}}}, "structure": {"cell": {"a": 6.429, "b": 8.681, "c": 10.091, "beta": 104.01}, "sites": [["C", "2a", 0.0311, 0, 0.4547], ["C", "2a", 0.0803, 0.0381, 0.0288], ["C", "2a", 0.0953, 0.1802, 0.1245], ["C", "2a", 0.187, 0.4408, 0.5306], ["C", "2a", 0.1409, 0.1292, 0.273], ["C", "2a", 0.2403, 0.535, 0.7588], ["C", "2a", 0.1911, 0.8687, 0.4599], ["C", "2a", 0.2167, 0.0799, 0.9296], ["C", "2a", 0.3079, 0.4047, 0.677], ["C", "2a", 0.3578, 0.21, -0.001], ["H", "2a", 0.0526, 0.7485, 0.9018], ["H", "2a", 0.0851, 0.5148, 0.0233], ["H", "2a", 0.1465, 0.9369, 0.0891], ["H", "2a", 0.0989, 0.0864, 0.5318], ["H", "2a", 0.1716, 0.3417, 0.4628], ["H", "2a", 0.1189, 0.1244, 0.8327], ["H", "2a", 0.2669, 0.5329, 0.4884], ["H", "2a", 0.2448, 0.5024, 0.8636], ["H", "2a", 0.2552, 0.2945, 0.709], ["H", "2a", 0.3411, 0.6365, 0.7599], ["H", "2a", 0.3341, 0.3615, 0.1546], ["H", "2a", 0.3129, 0.9839, 0.9084], ["H", "2a", 0.3198, 0.637, 0.2876], ["H", "2a", 0.384, 0.951, 0.6381], ["H", "2a", 0.4808, 0.4014, 0.6898], ["H", "2a", 0.4213, 0.6457, 0.1632], ["H", "2a", 0.458, 0.7742, 0.5865], ["O", "2a", 0.166, 0.7748, 0.3647], ["O", "2a", 0.3239, 0.1375, 0.3483], ["O", "2a", 0.3911, 0.5738, 0.2316], ["O", "2a", 0.4809, 0.7604, 0.0325], ["N", "2a", -0.0199, 0.0688, 0.3184], ["N", "2a", 0.2761, 0.2652, 0.1001], ["N", "2a", 0.3456, 0.8591, 0.5745]], "relaxed_in": "r²SCAN+rVV10", "starting_structure": "a measured one from the Crystallography Open Database"}, "ground_state": {"method": "r²SCAN+rVV10", "program": "dft", "energy_above_hull_meV_per_atom": 117, "magnetic_order": "none"}, "notes_on_the_results": {"notes": ["By Löwdin's projections, N1's p orbital along the axis of Vzz holds 1.57 electrons, and the two across it 1.18 each on average; N2's p orbital along the axis of Vzz holds 1.60 electrons, and the two across it 1.23 each on average; N3's p orbital along the axis of Vzz holds 1.63 electrons, and the two across it 1.30 each on average. These counts move charge from anions to cations, so they compare only between sites with like neighbours, and to about 0.03 electron. In our tests such counts followed large changes of a gradient, but not always those of about 10%.", "Where the asymmetry is near 1, Vzz's sign and axis say little.", "The remaining notes are on the crystal's structure and ground state.", "Its volume ends 8% smaller than in the measured structure from which it began. The calculation leaves out thermal and zero-point expansion."]}, "run_times": {"this_property": ["r²SCAN+rVV10 single point with electric field gradients (68 atoms, 72 k-points): 25 s on 16 vCPUs (AMD EPYC).", "r²SCAN+rVV10 single point (68 atoms, 72 k-points): 33 s on 16 vCPUs (AMD EPYC).", "Together these used 15 vCPU-minutes."]}}